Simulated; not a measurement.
{"film": "amorphous In–Ga oxide (In:Ga = 1:1)", "defect": "an oxygen vacancy", "method": "Plane-wave PAW DFT in VASP 6.6.1, with the potentials In_d, Ga_d_GW, Zn, O and H, at 450 eV, in a periodic amorphous cell of about 72 metal atoms, made self-consistent at the one k-point (¼, ¼, ¼). Each run begins with a rough one in PBEsol, which in a charged cell gives a BRMIX warning, as it starts from neutral atoms. Every run is a single point at a structure that r²SCAN relaxed in our DFT code, in a cell that a learned potential had quenched. A defect's structure is a minimum from a search about one site. It needn't be the lowest there, nor its charge the stable one. The cell has one defect for about 100 O, and a uniform background cancels any charge. Its O are matched to the perfect film's by the least movement, which also names any vacant site, and a distance from the defect is from the nearest of that site and its H. r²SCAN and LAK are meta-GGAs, and HSE06 is a screened hybrid. A quadrupole coupling, as NMR sees it, is C_Q = eQV_zz/h, where V_zz is the largest principal value in size of the electric field gradient at the nucleus, with the atoms at rest and no spin. η is that tensor's asymmetry, from 0 to 1, and near 1 the sign of C_Q means little. Q is 2.85783 for ²H, −25.58 for ¹⁷O, 772 for ¹¹⁵In, 107 for ⁷¹Ga and 122 for ⁶⁷Zn, in mb (Pyykkö, Mol. Phys. 116, 1328, 2018), the last good to 8%. The cores are frozen, so their polarisation is left out. The atoms described are any H, any hydroxyl's O, the nearest metal to any H on metal and, where electrons are trapped, the nearby metal or pair of metals whose spheres gain most s electrons in r²SCAN. Beside an H, those must also match the metals that hold the electrons in our DFT code. If that leaves no O or no metal, the most changed one is added, which is that within 4 Å whose 1s level the defect moves most, up or down. In, Ga and Zn count as bonded to O within 2.65, 2.35 and 2.5 Å, and to H within 2.45, 2.2 and 2.25, and H to O within 1.3.", "film's_making": "The film is modelled by 8 cubic, periodic and stoichiometric cells of 180 atoms, with no surface and no hydrogen of their own. A learned potential cooled each from a melt, at 10 K/ps from 1,900 to 700 K, at no pressure. r²SCAN relaxed the cells to zero pressure, though a cube keeps a shear stress of about 1 GPa, and aged them: it put a vacancy (neutral, and +2) or a proton at each O, or a hydride beside each metal atom, relaxed, undid that and relaxed again, and kept any form that was over 0.04 eV lower with no O–O or metal–metal bond. A wider search can still find lower ones. A sputtered or ALD film isn't made so, and its structure may differ.", "known_errors": "Against PySCF's r²SCAN with all electrons in 11 small molecules, the gradients at In, Ga and Zn were on average 10 to 12% too small with the usual potentials, and 2 to 4% with semicore ones, which free the next s and p shells. With either they were about 4% too small at O, and 3% too large at H. In four cells of amorphous InGaZnO₄, semicore potentials raised In's by 10%, Ga's by 9% and Zn's by 4%. No value here is corrected for that. In five defects' cells with the usual potentials, a cutoff of 600 eV or four k-points moved an element's in r²SCAN by under 1% on average. No larger cell was tried, and no second code has repeated a film.", "lab_check": "Against seven measured couplings of Zn, Ga and O in crystalline oxides and hydroxides, r²SCAN's median miss was 20%, which misses our bar of 15%, LAK's 20% and HSE06's 18%. r²SCAN's were 20 to 26% too small at three Ga, 43% at the one Zn, and up to 17% too large at three O. With semicore potentials, which we tried afterwards, its median miss was 18%. We found none at In or H, or in a film.", "series": "Quadrupole couplings: oxygen vacancies in amorphous In–Ga oxide (In:Ga = 1:1)", "cell": {"name": "cell 5, site 99", "atoms_with_no_defect": "In36 Ga36 O108", "side_Å": 13.21, "film's_density_g/cm³": 6.02}, "charge": "+2", "metals_about_the_vacant_site_in_the_perfect_film": "In2Ga2", "atoms_within_4_Å_of_the_defect_or_described_below,_by_their_numbers_in_this_cell,_xyz_in_Å": "the vacant site: 0.00 0.00 0.00; O 73: 0.80 1.12 -1.19; Ga 36: 1.41 -0.58 -1.35; O 100: 0.74 -1.90 -0.27; Ga 41: 0.47 1.92 0.83; O 150: -1.37 1.64 0.78; In 19: -0.65 -1.99 1.27; In 33: -2.47 0.29 -0.37; O 158: 2.03 0.99 1.31; O 131: -0.18 -0.27 2.64; O 110: -1.74 -1.03 -1.84; O 113: -2.51 -1.35 0.92; Ga 67: 1.65 -0.16 2.70; O 81: 3.12 -1.18 -1.09; O 163: 0.29 3.51 -0.29; Ga 61: 1.03 2.82 -1.86; O 170: 1.34 -1.05 -3.18; O 135: -2.52 1.84 -1.94; In 30: -1.79 3.30 -0.47; O 72: 2.61 -1.67 2.30; O 169: 0.61 3.00 2.49; O 119: -1.31 -3.77 0.02; In 34: -1.96 0.15 -3.48", "about_this_form": ["A wider search in r²SCAN has since found a lower form at this site and charge."], "nuclei": [{"nucleus": "¹⁷O of atom 150", "is": "the most changed O within 4 Å", "neighbours_(and_how_many_O_each_metal_has)": "Ga at 1.87 Å (5 O), In at 2.09 Å (5 O), In at 2.12 Å (5 O)", "from_the_defect_Å": 2.28, "in_the_perfect_film": "Ga at 1.93 Å (6 O), In at 2.09 Å (5 O), In at 2.12 Å (6 O)", "moved_from_there_Å": 0.53, "in_the_perfect_film_in_r²SCAN": {"C_Q_MHz": 2.5, "η": 0.86}, "C_Q_MHz": {"r²SCAN": 3.84, "LAK": 3.56, "HSE06": 3.97}, "η": {"r²SCAN": 0.9, "LAK": 0.94, "HSE06": 0.91}}, {"nucleus": "⁷¹Ga of atom 41", "is": "the most changed metal within 4 Å", "neighbours": "O at 1.87, 1.87, 1.95, 1.98 and 2.20 Å; nearest metal Ga at 2.89 Å", "from_the_defect_Å": 2.14, "in_the_perfect_film": "O at 1.93, 1.95, 2.00, 2.01, 2.03 and 2.16 Å; nearest metal Ga at 2.83 Å", "moved_from_there_Å": 0.62, "in_the_perfect_film_in_r²SCAN": {"C_Q_MHz": 13.1, "η": 0.53}, "C_Q_MHz": {"r²SCAN": -24.4, "LAK": -24.7, "HSE06": -25.4}, "η": {"r²SCAN": 0.08, "LAK": 0.08, "HSE06": 0.08}}], "other_atoms_within_4_Å": {"columns": "the atom (and its neighbours), its distance from the defect in Å, C_Q in MHz in the perfect film in r²SCAN, the same here in r²SCAN, LAK and HSE06, and η here in r²SCAN", "rows": ["O 73 (Ga3, was InGa3) 1.82 -2.59 -5.13 -4.83 -5.34 0.81", "Ga 36 (4 O, was 5 O) 2.03 -16.9 -19.5 -19.4 -20.4 0.65", "O 100 (In2Ga) 2.05 1.88 6.24 5.88 6.46 0.08", "In 19 (5 O, was 6 O) 2.45 274 -254 -252 -266 0.83", "In 33 (5 O, was 6 O) 2.51 184 152 150 161 0.34", "O 158 (InGa2, was InGa3) 2.60 3.49 4.90 4.64 5.08 0.46", "O 131 (In2Ga, was In2Ga2) 2.66 -3.54 5.43 5.13 5.63 0.43", "O 110 (In3) 2.74 4.55 4.35 3.97 4.62 0.63", "O 113 (In3) 2.99 4.38 4.32 3.98 4.56 0.56", "Ga 67 (4 O) 3.17 13.6 12.6 12.6 13.1 0.53", "O 81 (InGa2) 3.51 4.10 4.15 3.81 4.37 0.68", "O 163 (InGa2) 3.53 5.02 2.88 2.72 2.97 0.20", "Ga 61 (4 O) 3.54 -11.9 -17.1 -17.0 -17.9 0.41", "O 170 (Ga3) 3.60 4.68 6.01 5.66 6.20 0.18", "O 135 (In5) 3.68 1.75 2.37 2.19 2.51 0.61", "In 30 (5 O) 3.78 281 -211 -207 -221 0.63", "O 72 (In2Ga) 3.85 -4.25 4.85 4.45 5.12 0.59", "O 169 (Ga3) 3.95 5.21 5.75 5.35 5.99 0.43", "O 119 (In2Ga) 3.99 4.96 4.21 3.94 4.42 0.28", "In 34 (5 O, was 6 O) 4.00 -284 -295 -293 -313 0.54"]}, "run_times": ["r²SCAN ground state, with core levels and field gradients, in VASP, 2 runs (179 to 180 atoms): 792 to 803 s each on 16 vCPUs (AMD EPYC, Intel Xeon).", "LAK ground state, with core levels and field gradients, in VASP (179 atoms): 1,027 s on 16 vCPUs (AMD EPYC).", "HSE06 ground state, with core levels and field gradients, in VASP (179 atoms): 2,200 s on 16 vCPUs (AMD EPYC)."]}